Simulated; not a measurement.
{"formula": "Na2AcPuSe4", "space_group": "P2/m", "property": "orbital make-up of the electronic states", "method": {"name": "r²SCAN+rVV10, with Löwdin's projections of the states", "program": "our DFT code", "known_error": "In our tests on 61 crystals, our DFT code and VASP agreed within 0.05 eV on a centre and 1 point on a share nine times in ten, but another choice of orbitals often changes a share by 10 to 60% of itself, and typically moves a centre by 0.1 eV, or by 0.3 for an early metal's d and 0.7 for a metal's p."}, "notes": ["Our DFT code projects the states on free atoms' orbitals, made orthogonal by Löwdin's method, and our own script averages over energy, so counts and shares are approximate.", "A shell's centre is the mean energy of the middle 80% of its filled states, over all its element's atoms, and its marks are the means around their 10% and 90% points. Its count includes its share of the bonds, so a formally empty shell has one too.", "In reality the 5f states of Pu are much changed by spin–orbit coupling and by correlation, which are left out, so their figures are only a rough guide.", "The shares of the highest filled and the lowest empty state are means over any states that are degenerate with them. Those within 0.3 eV can differ, since a flatter band nearby can outweigh that state.", "The rest of the states lies in shells that aren't named, such as most elements' outer s, or in no orbital, as between the atoms. Most metals' empty p shells aren't projected on, so their neighbours' counts and shares take in part of that weight.", "The d shells of Ac and Pu are wide enough to take in part of the neighbours' states, so their weight in the filled states can be too high.", "The f shell of Ac is empty in the free atom, so its count is mixed in from other states, and its weight in the filled states depends much on the projection.", "These states are calculated without spin–orbit coupling, which would split Se 4p.", "The remaining notes are on the crystal's structure and ground state.", "A partly filled 5f shell has several states in r²SCAN, and a calculation can end in one that is up to 0.1 eV per atom above the lowest, with another gap and another ranking of the magnetic orders.", "r²SCAN puts the filled 5f levels of plutonium too high and the empty ones too low, so the real gap may be much wider than r²SCAN's.", "r²SCAN+rVV10 can choose the wrong magnetic order, or give one to a crystal that really has none."], "caution": "The crystal's structure or ground state is in some doubt; see the notes after the results.", "values": {"filled_shells": {"Ac 6d": {"electrons_per_atom": 1.8, "centre_eV": null, "lower_mark_eV": null, "upper_mark_eV": -1.7}, "Ac 5f": {"electrons_per_atom": 0.5, "centre_eV": -2.4, "lower_mark_eV": -8.7, "upper_mark_eV": -1.2}, "Pu 6d": {"electrons_per_atom": 2.0, "centre_eV": null, "lower_mark_eV": null, "upper_mark_eV": -1.8}, "Pu 5f": {"electrons_per_atom": 5.3, "centre_eV": -0.68, "lower_mark_eV": -1.9, "upper_mark_eV": -0.1}, "Se 4p": {"electrons_per_atom": 4.7, "centre_eV": -2.25, "lower_mark_eV": -3.4, "upper_mark_eV": -1.4}}, "shares_within_0.3_eV_of_the_valence_band_top_percent": {"Pu 5f": 91, "Se 4p": 6, "Ac 6d": 1, "the rest": 1}, "shares_within_0.3_eV_of_the_conduction_band_bottom_percent": {"Pu 5f": 89, "Se 4p": 6, "Pu 6d": 2, "Ac 6d": 1, "Ac 5f": 1, "the rest": 1}, "shares_of_the_highest_filled_state_percent": {"Pu 5f": 66, "Se 4p": 31, "Ac 5f": 2, "the rest": 1}, "shares_of_the_lowest_empty_state_percent": {"Pu 5f": 94, "Se 4p": 4, "Ac 6d": 1, "the rest": 1}, "other_spins_edge_below_the_valence_band_top_eV": 1.09, "other_spins_edge_above_the_conduction_band_bottom_eV": 0.96, "top_and_bottom_have_opposite_spins": false}, "structure": {"cell": {"a": 7.297, "b": 4.355, "c": 7.572, "beta": 110.19}, "sites": [["Na", "1a", 0, 0, 0], ["Na", "1f", 0, 0.5, 0.5], ["Ac", "1e", 0.5, 0.5, 0], ["Pu", "1g", 0.5, 0, 0.5], ["Se", "2m", 0.2533, 0, 0.739], ["Se", "2n", 0.2616, 0.5, 0.2661]], "relaxed_in": "r²SCAN+rVV10", "starting_structure": "a calculated one from the Alexandria database"}, "ground_state": {"method": "r²SCAN+rVV10", "program": "our DFT code", "energy_above_hull_meV_per_atom": 11, "magnetic_order": "ferromagnetic", "kind_of_order_is_decided_in_this_method": false}, "notes_on_the_results": {"notes": ["Part of Ac 6d lies far down, among the s bands, which pull its lower mark down to −12.3 eV, and can pull its centre too, which comes out at −3.77 eV, so neither is given as a value.", "Part of Pu 6d lies far down, among the s bands, which pull its lower mark down to −12.4 eV, and can pull its centre too, which comes out at −4.19 eV, so neither is given as a value.", "Energies are from the valence-band top, and states are counted down to −12 eV, or −17 for Ac 6d, Pu 6d and Se 4p. A shell may have gaps between its marks, so its centre is a mean and needn't be a level. Weight in a distant band can pull a mark far out, and the centre too.", "The remaining notes are on the crystal's structure and ground state.", "The ground state's moments on plutonium are the spins alone, without the orbital moments that spin–orbit coupling brings. The real moments on plutonium, and their order, may be quite different, or they may vanish.", "The magnetic order is undecided, since the lowest states are too close to rank with confidence.", "The gap depends on the order: in r²SCAN+rVV10 and on the same k-points, another state, with opposed spins and no net moment, has a gap that is 0.13 eV wider."]}, "run_times": {"this_property": ["Our DFT code, r²SCAN+rVV10 single point with density of states (8 atoms, 140 k-points, 832-point k-mesh for the density of states, spin-polarised): 87 s on 16 vCPUs (Intel Xeon)."]}}